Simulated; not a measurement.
{"formula": "V4Mn5Al", "space_group": "P4/mmm", "property": "Bader charges", "method": {"name": "r²SCAN, with Bader's analysis of the density", "program": "our DFT code", "known_error": "In our tests on over 100 crystals, our DFT code's and VASP's mean charges of an element differed by 0.01 e in the median, and by about 0.3 e at most, in perchlorates, where our DFT code's match a calculation with all the electrons."}, "notes": ["A Bader charge is not an oxidation state: in a salt it's usually smaller, and in an alloy it also counts how the atoms share the space.", "Our own script averages the atoms' charges, and gives any maximum of the density on a bond between two like atoms of a non-metal or metalloid to those atoms.", "Electrons between the atoms, as in an electride, count as an atom's unless the density has a maximum there.", "The remaining notes are on the crystal's structure and ground state.", "r²SCAN can give a metal moments that are too large, or that the real one lacks, and can choose the wrong order.", "r²SCAN's large moments on V or Mn made several metals' volumes over 5% too large in our tests."], "structure": {"cell": {"a": 3.021, "c": 14.885}, "sites": [["V", "2g", 0, 0, 0.1007], ["V", "2g", 0, 0, 0.3029], ["Mn", "1c", 0.5, 0.5, 0], ["Mn", "2h", 0.5, 0.5, 0.1992], ["Mn", "2h", 0.5, 0.5, 0.3954], ["Al", "1b", 0, 0, 0.5]], "relaxed_in": "r²SCAN", "starting_structure": "a calculated one from the Alexandria database"}, "values": {"mean_charges_e": {"V": 0.57, "Mn": -0.55, "Al": 0.47}, "mean_basin_volumes_Å3": {"V": 11.9, "Mn": 15.2, "Al": 12.3}}, "ground_state": {"method": "r²SCAN", "program": "our DFT code", "energy_above_hull_meV_per_atom": 26, "magnetic_order": "ferrimagnetic"}, "run_times": {"this_property": ["Our DFT code, r²SCAN single point with Bader charges (10 atoms, 676 k-points, spin-polarised): 32 s on 16 vCPUs (AMD EPYC)."]}}